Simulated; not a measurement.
{"formula": "C14H12O2", "space_group": "P-1", "property": "spin–orbit splittings at the band edges", "method": {"name": "r²SCAN with spin–orbit coupling", "program": "dft", "known_error": "In our tests on 11 semiconductors with no atom heavier than tellurium, r²SCAN's split-off energies were typically 5% under the measured ones (in Carrier and Wei, arXiv:cond-mat/0403409), while its gaps are usually too narrow, and its spin splittings have had only one test against measurement (Sakano et al., arXiv:1205.3005)."}, "notes": ["The bands, and so the gap, were made self-consistent with spin–orbit coupling, with no atom moved.", "The crystal has an inversion, which with time reversal keeps every level twofold, so no band's spins are split.", "Coordinates of k are in the reciprocal axes of the conventional cell.", "The remaining notes are on the crystal's structure and ground state.", "In a crystal of molecules, the gap in r²SCAN+rVV10 was typically 35 to 45% narrower than by G₀W₀ in our tests."], "values": {"r²SCAN_gap_without_the_coupling_eV": 3.4, "r²SCAN_gap_with_the_coupling_eV": 3.4, "valence_top_at": "zone-boundary point k = (0.5, 0.5, 0)", "conduction_bottom_at": "near k = (0.17, −0.17, 0.08)", "valence_spin_splitting_meV": 0, "valence_spin_splitting_coefficient_α_eV_Å": 0, "conduction_spin_splitting_meV": 0, "conduction_spin_splitting_coefficient_α_eV_Å": 0}, "structure": {"cell": {"a": 8.138, "b": 8.837, "c": 8.893, "alpha": 77.83, "beta": 67.56, "gamma": 64.32}, "sites": [["C", "2i", 0.0122, 0.2898, 0.0841], ["C", "2i", 0.0404, 0.7772, 0.6302], ["C", "2i", 0.0462, 0.2972, 0.2242], ["C", "2i", 0.1027, 0.7912, 0.9122], ["C", "2i", 0.1561, 0.858, 0.6242], ["C", "2i", 0.169, 0.3859, 0.2202], ["C", "2i", 0.1848, 0.8649, 0.766], ["C", "2i", 0.2605, 0.1046, 0.7177], ["C", "2i", 0.3456, 0.8626, 0.1819], ["C", "2i", 0.3707, 0.334, 0.6765], ["C", "2i", 0.3741, 0.6955, 0.2315], ["C", "2i", 0.3965, 0.1671, 0.7291], ["C", "2i", 0.4605, 0.9314, 0.2007], ["C", "2i", 0.4843, 0.4027, 0.6973], ["H", "2i", 0.0155, 0.7737, 0.5198], ["H", "2i", 0.0771, 0.3477, -0.0299], ["H", "2i", 0.0793, 0.5163, 0.2541], ["H", "2i", 0.1273, 0.7979, 1.0216], ["H", "2i", 0.2217, 0.9158, 0.5108], ["H", "2i", 0.2475, 0.3252, 0.307], ["H", "2i", 0.2338, 0.9402, 0.1286], ["H", "2i", 0.2731, 0.3887, 0.0986], ["H", "2i", 0.2599, 0.4089, 0.6216], ["H", "2i", 0.284, 0.6423, 0.2168], ["H", "2i", 0.4412, 0.0602, 0.1595], ["H", "2i", 0.462, 0.5327, 0.6579], ["O", "2i", 0.1203, 0.1908, 0.6762], ["O", "2i", 0.3063, 0.9389, 0.765]], "relaxed_in": "r²SCAN+rVV10", "starting_structure": "a measured one from the Crystallography Open Database"}, "ground_state": {"method": "r²SCAN+rVV10", "program": "dft", "energy_above_hull_meV_per_atom": 175, "magnetic_order": "none"}, "notes_on_the_results": {"notes": ["Without the coupling, neither edge is a threefold level that lies clear of the other bands, so no split-off energy is given.", "The remaining notes are on the crystal's structure and ground state.", "Its volume ends 9% smaller than in the measured structure from which it began. The calculation leaves out thermal and zero-point expansion."]}, "run_times": {"this_property": ["r²SCAN single point, 2 runs (56 atoms): 8 s (3×3×3 k-mesh) and 14 s (80 k-points) on 16 vCPUs (AMD EPYC).", "r²SCAN single point with band energies, 3 runs (56 atoms, 3×3×3 k-mesh): from 11 s (bands at 30 k-points) to 27 s (bands at 108 k-points) on 16 vCPUs (AMD EPYC), summing to 57 s.", "r²SCAN+SOC single point with band energies (56 atoms, 3×3×3 k-mesh, with a search for the band edges over many further k-points): 21 s on 16 vCPUs (AMD EPYC).", "Together these used 27 vCPU-minutes."]}}